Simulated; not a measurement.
{"formula": "K2Au2PaTe4", "space_group": "C2/m", "property": "band gap", "method": {"name": "HSE06, without phonons or spin–orbit coupling", "program": "dft", "known_error": "We have no test on such magnets, and in our tests on four magnetic dioxides of actinides HSE06 missed the measured gap by 0.3 eV on average."}, "notes": ["Whether the gap is direct is judged in the zone of the magnetic cell, which is twice as large as the crystal's primitive cell and folds its bands.", "Spin–orbit coupling, which is left out, splits a partly filled f shell, and may change this gap markedly.", "The remaining notes are on the crystal's structure and ground state.", "Few compounds of Pa have been made, so a missing competing phase is likelier than usual.", "A partly filled 5f shell has several states in r²SCAN, and a calculation can end in one that is up to 0.1 eV per atom above the lowest, with another gap and another ranking of the magnetic orders.", "r²SCAN+rVV10 can choose the wrong magnetic order, or give one to a crystal that really has none."], "caution": "The crystal's structure or ground state is in some doubt; see the notes after the results.", "values": {"band_gap_eV": 1.36, "gap_type": "indirect, but nearly direct", "least_direct_gap_eV": 1.38, "band_gap_with_spin_orbit_eV": null}, "structure": {"cell": {"a": 16.898, "b": 4.553, "c": 8.161, "beta": 111.52}, "sites": [["K", "4i", 0.1383, 0, 0.5757], ["Au", "4i", 0.3659, 0, 0.7674], ["Pa", "2a", 0, 0, 0], ["Te", "4i", 0.2029, 0, 0.1694], ["Te", "4i", 0.4749, 0, 0.2414]], "relaxed_in": "r²SCAN+rVV10", "starting_structure": "a calculated one from the Alexandria database"}, "ground_state": {"method": "r²SCAN+rVV10", "program": "dft", "energy_above_hull_meV_per_atom": 16, "band_gap_eV": 0.73, "band_gap_with_spin_orbit_eV": 0.59, "magnetic_order": "antiferromagnetic"}, "notes_on_the_results": {"notes": ["HSE06 with spin–orbit coupling isn't set up here for magnets. The change that the coupling makes in r²SCAN+rVV10 would leave a gap of 1.22 eV, but what it does to this partly filled shell there needn't hold in HSE06.", "The remaining notes are on the crystal's structure and ground state.", "The ground state's moments on protactinium are the spins alone, without the orbital moments that spin–orbit coupling brings. The real moments on protactinium, and their order, may be quite different, or they may vanish.", "The ground state's band edges weren't searched for again with spin–orbit coupling, so its gap with that may be too wide."]}, "run_times": {"this_property": ["HSE06 single point with band energies, 2 runs (18 atoms, 3×3×3 k-mesh, bands at 9 k-points, spin-polarised): 16 to 28 min each on 32 vCPUs.", "PBEsol+U single point, 2 runs (18 atoms, 8 k-points, spin-polarised): 17 s to 10 min each on 4 vCPUs.", "PBEsol+U search for the lowest filling of the orbitals (18 atoms, 8 k-points, spin-polarised, light settings): 9.0 min on 4 vCPUs (Intel Xeon).", "Together these used 25 vCPU-hours."]}}